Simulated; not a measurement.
{"material": "PdSi on 6H-SiC(000-1)", "family": "contacts to silicon carbide", "design": {"semiconductor": "6H-SiC", "face": "(000-1)", "contact": "PdSi"}, "name": "PdSi on 6H-SiC(000-1)", "semiconductor": "6H-SiC", "semiconductor_face": "(000-1)", "contact": "PdSi", "contact_structure": "MnP type", "contact_space_group": "Pnma", "spin": "none, so any magnetic order is left out", "terminating_element": null, "segregated_element": null, "method": "Periodic cells of alternating semiconductor and contact, each with two interfaces and its own orientation of the contact, which takes the strain. The learned potential PET-MAD chose each cell's endings and arrangement. Our DFT code then relaxed all but the semiconductor's middle in r²SCAN (PAW, 480 eV). A barrier joins r²SCAN's Fermi level to the bulk's HSE06 band edges through the electrostatic potential in that middle, with spin–orbit coupling in the valence edge. It is the named face's, and the interface energy is the mean of that face's and the opposite one's. The interface energy is against the bulk semiconductor and the strained contact, whose strain energy is the learned potential's, at the chemical potentials given, which are in the middle of any range that is left free, and against the pure element for any added atoms. That with no reservoir has each cell at the potentials that favour it least, of those that the two crystals allow. A relaxation has settled once its forces are under 0.12 eV/Å and the next step promises under 0.03 eV, or once they are under 0.35 eV/Å and two steps have gained under 0.03 eV.", "check_against_measurements": {"summary": "This method failed its comparison with measurements on such contacts. Against 8 published barriers of cleanly laid or reacted contacts on bare 6H-SiC, it was 0.39 eV off (root mean square), and 0.18 eV too high on average. Seven more, on oxygen-covered 3C-SiC, were 0.71 eV too low. Over all 15, the difference between two contacts was 0.51 eV off, which is worse than the 0.41 eV of predicting none, and had the right sign in only 12 of 23 pairs that differ by 0.2 eV or more. Most compounds, and interface energies, are unchecked. The calculated gaps are 0.11 to 0.14 eV under the measured ones in Hara's thesis (Kyoto University). So these values are this method's, and aren't known to be a real contact's.", "properties": {}}, "notes": ["on this polar face the barrier is rough, as the potential's slope in the semiconductor's middle is followed in a straight line to the face", "every interface is clean and at 0 K; the search lets the outer 3 to 4 Å of each crystal mix, which for a reactive metal can take up most or all of the contact, as that may be only 11 Å thick", "the search is short and can miss the lowest arrangement, and the barriers have no image lowering or band bending", "the k-mesh is shifted to leave out the zone's centre, so states at a band's very edge aren't sampled; a negative barrier means that the Fermi level lies in the band, and its size is rough", "VASP supplied the band edges' small steps from the k-mesh to the true extrema, and the spin–orbit shift", "the search could add or remove outer atoms, so the element that meets the contact needn't be the one that usually ends this face"], "electron_barrier_eV": 1.48, "hole_barrier_eV": 1.43, "hse06_band_gap_eV": 2.91, "interface_energy_J_per_m2": 1.48, "interface_energy_with_no_reservoir_J_per_m2": 1.48, "values_are": "means over the cells", "cells_without_a_result": 0, "barrier_standard_error_eV": 0.58, "barrier_standard_error_is": "from these cells' scatter", "chemical_potentials_against_the_elements_eV": {"Si": -0.36, "C": -0.36, "Pd": -0.67}, "cells": [{"contact_face": "(010)", "contact_strains_percent": [0.4, -4.5], "area_angstrom2": 32.8, "formula": "C36Pd18Si54", "electron_barrier_eV": 2.05, "hole_barrier_eV": 0.86, "interface_energy_J_per_m2": 1.31, "rough_electron_barrier_at_the_opposite_face_eV": 1.31, "k_mesh": [6, 4, 1], "largest_force_eV_per_angstrom": 0.093, "relaxation_settled": true, "thickest_mixed_layer_angstrom": 0.0, "contact_atoms": 36, "contact_atoms_over_3.6_angstrom_from_the_semiconductors": 28, "structure_from_the_learned_potential": {"lattice_angstrom": [[4.615, 2.664, 0.0], [-3.077, 5.329, 0.0], [-1.669, -0.977, 38.893]], "species": ["Pd", "Pd", "Si", "Si", "Pd", "Pd", "Si", "Si", "Si", "Si", "Si", "Si", "C", "C", "C", "C", "Si", "Si", "Si", "Si", "C", "C", "C", "C", "Si", "Si", "Si", "Si", "C", "C", "C", "C", "Si", "Si", "Si", "Si", "C", "C", "C", "C", "Si", "Si", "Si", "Si", "C", "C", "C", "C", "Si", "Si", "Si", "Si", "C", "C", "C", "C", "Si", "Si", "Si", "Si", "C", "C", "C", "C", "Si", "Si", "Si", "Si", "C", "C", "C", "C", "Si", "Si", "Si", "Si", "C", "C", "C", "C", "Si", "Si", "Pd", "Pd", "Pd", "Pd", "Si", "Si", "Pd", "Si", "Si", "Pd", "Pd", "Si", "Pd", "Si", "Pd", "Si", "Si", "Pd", "Pd", "Si", "Pd", "Si", "Pd", "Si", "Si", "Pd"], "cartesian_positions_angstrom": [[-2.536, 5.166, -14.422], [0.127, 5.882, -14.427], [2.505, 5.426, -14.387], [1.334, 2.125, -14.382], [-0.484, 1.923, -12.812], [1.421, 3.957, -12.81], [3.278, 2.346, -12.686], [-0.948, 4.333, -12.685], [-0.035, 1.792, -10.411], [1.533, 4.405, -10.411], [3.091, 1.791, -10.396], [-1.521, 4.449, -10.395], [1.547, 6.205, -9.805], [1.53, 0.906, -9.806], [-0.006, 3.554, -9.726], [3.072, 3.55, -9.726], [1.544, 6.214, -7.888], [1.537, 0.897, -7.888], [3.075, 3.554, -7.856], [-0.001, 3.553, -7.856], [0.001, 5.338, -7.259], [-3.07, 5.327, -7.258], [1.536, 2.662, -7.241], [3.072, 5.33, -7.241], [-1.54, 2.667, -5.348], [0.0, 5.333, -5.356], [0.004, -0.001, -5.356], [1.54, 2.663, -5.348], [1.537, 6.218, -4.72], [1.539, 0.888, -4.72], [3.08, 3.552, -4.722], [0.0, 3.555, -4.722], [1.538, 6.217, -2.831], [1.538, 0.888, -2.831], [3.077, 3.553, -2.831], [0.0, 3.553, -2.831], [0.0, 7.105, -2.204], [0.0, 1.776, -2.204], [1.538, 4.441, -2.204], [-1.538, 4.441, -2.204], [0.0, 7.105, -0.317], [0.0, 1.776, -0.317], [1.538, 4.441, -0.317], [-1.538, 4.441, -0.317], [-1.538, 2.664, 0.307], [0.0, 5.329, 0.307], [0.0, 0.0, 0.307], [1.538, 2.664, 0.307], [-1.538, 2.664, 2.2], [0.0, 5.329, 2.2], [0.0, 0.0, 2.2], [1.538, 2.664, 2.2], [0.0, 7.105, 2.831], [0.0, 1.776, 2.831], [1.538, 4.441, 2.831], [-1.538, 4.441, 2.831], [-0.001, 7.102, 4.724], [0.001, 1.775, 4.725], [1.54, 4.44, 4.726], [-1.539, 4.438, 4.724], [1.535, 6.217, 5.349], [1.538, 0.882, 5.349], [3.08, 3.548, 5.345], [0.0, 3.554, 5.345], [-1.536, 6.209, 7.249], [1.536, 6.218, 7.249], [-0.002, 3.554, 7.243], [3.079, 3.545, 7.243], [1.535, 2.654, 7.831], [3.069, 5.325, 7.831], [0.004, 5.332, 7.886], [-3.069, 5.324, 7.886], [1.533, 2.684, 9.734], [-1.519, 2.642, 9.735], [0.007, 5.306, 9.819], [4.602, 2.674, 9.819], [-0.012, 3.535, 10.31], [3.059, 3.543, 10.312], [1.558, 6.216, 10.408], [1.552, 0.898, 10.409], [1.625, 1.367, 12.229], [2.002, 6.042, 12.228], [-0.215, 2.978, 12.444], [2.479, 3.643, 12.447], [-1.553, 4.91, 13.951], [0.406, 6.843, 13.952], [-0.334, 1.16, 13.974], [0.844, 4.444, 13.976], [2.392, 3.58, 15.699], [1.632, 1.292, 15.735], [1.945, 6.082, 15.736], [-0.31, 2.928, 15.704], [-1.511, 4.89, 17.49], [-0.385, 1.185, 17.457], [0.411, 6.888, 17.491], [0.844, 4.389, 17.456], [2.383, 3.597, 19.228], [1.631, 1.31, 19.233], [1.96, 6.07, 19.233], [-0.299, 2.912, 19.228], [-1.507, 4.887, 20.974], [-0.386, 1.188, 21.005], [0.411, 6.891, 20.977], [0.846, 4.385, 21.005], [2.391, 3.589, 22.771], [1.634, 1.299, 22.721], [1.954, 6.078, 22.722], [-0.301, 2.921, 22.772]]}, "structure_relaxed_in_r2scan": {"lattice_angstrom": [[4.615, 2.664, 0.0], [-3.077, 5.329, 0.0], [-1.707, -0.997, 38.956]], "species": ["Pd", "Pd", "Si", "Si", "Pd", "Pd", "Si", "Si", "Si", "Si", "Si", "Si", "C", "C", "C", "C", "Si", "Si", "Si", "Si", "C", "C", "C", "C", "Si", "Si", "Si", "Si", "C", "C", "C", "C", "Si", "Si", "Si", "Si", "C", "C", "C", "C", "Si", "Si", "Si", "Si", "C", "C", "C", "C", "Si", "Si", "Si", "Si", "C", "C", "C", "C", "Si", "Si", "Si", "Si", "C", "C", "C", "C", "Si", "Si", "Si", "Si", "C", "C", "C", "C", "Si", "Si", "Si", "Si", "C", "C", "C", "C", "Si", "Si", "Pd", "Pd", "Pd", "Pd", "Si", "Si", "Pd", "Si", "Si", "Pd", "Pd", "Si", "Pd", "Si", "Pd", "Si", "Si", "Pd", "Pd", "Si", "Pd", "Si", "Pd", "Si", "Si", "Pd"], "cartesian_positions_angstrom": [[-2.51, 5.157, -14.405], [0.133, 5.909, -14.404], [2.51, 5.432, -14.363], [1.342, 2.125, -14.365], [-0.475, 1.918, -12.822], [1.422, 3.959, -12.822], [3.294, 2.359, -12.665], [-0.926, 4.341, -12.665], [-0.035, 1.787, -10.411], [1.529, 4.407, -10.411], [3.091, 1.792, -10.391], [-1.52, 4.447, -10.391], [1.548, 6.203, -9.807], [1.531, 0.905, -9.807], [-0.005, 3.549, -9.732], [3.071, 3.552, -9.732], [1.544, 6.21, -7.888], [1.534, 0.897, -7.888], [3.074, 3.555, -7.857], [-0.001, 3.55, -7.857], [-0.0, 5.337, -7.262], [-3.07, 5.325, -7.261], [1.539, 2.664, -7.241], [3.075, 5.331, -7.24], [-1.54, 2.666, -5.346], [0.0, 5.334, -5.357], [0.003, -0.001, -5.356], [1.538, 2.662, -5.347], [1.537, 6.218, -4.723], [1.538, 0.886, -4.723], [3.078, 3.551, -4.724], [-0.0, 3.556, -4.724], [1.538, 6.217, -2.831], [1.538, 0.888, -2.831], [3.077, 3.553, -2.831], [0.0, 3.553, -2.831], [0.0, 7.105, -2.204], [0.0, 1.776, -2.204], [1.538, 4.441, -2.204], [-1.538, 4.441, -2.204], [0.0, 7.105, -0.317], [0.0, 1.776, -0.317], [1.538, 4.441, -0.317], [-1.538, 4.441, -0.317], [-1.538, 2.664, 0.307], [0.0, 5.329, 0.307], [0.0, 0.0, 0.307], [1.538, 2.664, 0.307], [-1.538, 2.664, 2.2], [0.0, 5.329, 2.2], [0.0, 0.0, 2.2], [1.538, 2.664, 2.2], [0.0, 7.105, 2.831], [0.0, 1.776, 2.831], [1.538, 4.441, 2.831], [-1.538, 4.441, 2.831], [-0.002, 7.101, 4.719], [0.0, 1.775, 4.721], [1.538, 4.441, 4.721], [-1.541, 4.439, 4.719], [1.535, 6.218, 5.346], [1.538, 0.882, 5.346], [3.079, 3.548, 5.341], [-0.001, 3.555, 5.341], [-1.538, 6.209, 7.238], [1.532, 6.22, 7.238], [-0.004, 3.556, 7.23], [3.08, 3.546, 7.23], [1.535, 2.658, 7.826], [3.069, 5.328, 7.826], [0.002, 5.331, 7.884], [-3.072, 5.328, 7.884], [1.534, 2.679, 9.713], [-1.526, 2.65, 9.714], [0.006, 5.312, 9.802], [4.606, 2.675, 9.802], [-0.011, 3.528, 10.309], [3.053, 3.551, 10.309], [1.558, 6.218, 10.404], [1.552, 0.901, 10.403], [1.616, 1.376, 12.202], [2.003, 6.034, 12.202], [-0.236, 2.988, 12.439], [2.475, 3.624, 12.439], [-1.572, 4.929, 13.942], [0.411, 6.824, 13.942], [-0.344, 1.147, 13.94], [0.825, 4.449, 13.94], [2.391, 3.608, 15.68], [1.675, 1.296, 15.723], [1.966, 6.122, 15.722], [-0.289, 2.921, 15.68], [-1.512, 4.922, 17.509], [-0.421, 1.203, 17.45], [0.437, 6.877, 17.508], [0.838, 4.352, 17.451], [2.381, 3.628, 19.254], [1.665, 1.324, 19.25], [1.986, 6.097, 19.249], [-0.275, 2.9, 19.253], [-1.513, 4.92, 20.99], [-0.427, 1.201, 21.057], [0.436, 6.875, 20.991], [0.834, 4.346, 21.058], [2.378, 3.607, 22.844], [1.673, 1.291, 22.779], [1.963, 6.118, 22.778], [-0.294, 2.907, 22.842]]}}, {"contact_face": "(100)", "contact_strains_percent": [2.9, 0.4], "area_angstrom2": 65.6, "formula": "C64Pd38Si102", "electron_barrier_eV": 0.9, "hole_barrier_eV": 2.01, "interface_energy_J_per_m2": 1.66, "rough_electron_barrier_at_the_opposite_face_eV": 1.21, "k_mesh": [4, 4, 1], "largest_force_eV_per_angstrom": 0.056, "relaxation_settled": true, "thickest_mixed_layer_angstrom": 0.0, "contact_atoms": 68, "contact_atoms_over_3.6_angstrom_from_the_semiconductors": 47, "structure_from_the_learned_potential": {"lattice_angstrom": [[6.153, 0.0, 0.0], [0.0, 10.658, 0.0], [2.741, -5.341, 37.767]], "species": ["Pd", "Pd", "Pd", "Pd", "Pd", "Pd", "Si", "Si", "Si", "Si", "Si", "Si", "Pd", "Pd", "Pd", "Pd", "Pd", "Pd", "Pd", "Pd", "Si", "Si", "Si", "Si", "Si", "Si", "Si", "Si", "C", "C", "C", "C", "C", "C", "C", "C", "Si", "Si", "Si", "Si", "Si", "Si", "Si", "Si", "C", "C", "C", "C", "C", "C", "C", "C", "Si", "Si", "Si", "Si", "Si", "Si", "Si", "Si", "C", "C", "C", "C", "C", "C", "C", "C", "Si", "Si", "Si", "Si", "Si", "Si", "Si", "Si", "C", "C", "C", "C", "C", "C", "C", "C", "Si", "Si", "Si", "Si", "Si", "Si", "Si", "Si", "C", "C", "C", "C", "C", "C", "C", "C", "Si", "Si", "Si", "Si", "Si", "Si", "Si", "Si", "C", "C", "C", "C", "C", "C", "C", "C", "Si", "Si", "Si", "Si", "Si", "Si", "Si", "Si", "C", "C", "C", "C", "C", "C", "C", "C", "Si", "Si", "Si", "Si", "Si", "Si", "Si", "Si", "C", "C", "C", "C", "C", "C", "C", "C", "Si", "Si", "Si", "Si", "Si", "Si", "Si", "Si", "Pd", "Pd", "Pd", "Pd", "Pd", "Pd", "Si", "Si", "Si", "Si", "Si", "Si", "Pd", "Pd", "Pd", "Pd", "Pd", "Pd", "Si", "Si", "Si", "Si", "Si", "Si", "Pd", "Pd", "Pd", "Pd", "Pd", "Pd", "Si", "Si", "Si", "Si", "Si", "Si", "Pd", "Pd", "Pd", "Pd", "Pd", "Pd", "Si", "Si", "Si", "Si", "Si", "Si"], "cartesian_positions_angstrom": [[1.47, 9.911, -15.429], [1.48, 6.359, -15.387], [5.279, 4.562, -15.348], [1.555, 2.74, -15.312], [5.327, 8.119, -15.354], [5.228, 1.041, -15.277], [2.922, 4.635, -14.418], [3.018, 8.134, -14.488], [2.902, 0.888, -14.253], [6.114, 9.726, -13.47], [5.34, 2.826, -13.381], [6.189, 6.568, -13.367], [1.007, 4.35, -12.872], [0.792, 1.341, -12.712], [2.154, 9.585, -12.728], [4.542, 4.985, -12.672], [3.059, 2.699, -12.612], [2.343, 6.703, -12.7], [4.652, 8.131, -12.526], [4.466, 0.405, -12.446], [1.496, 4.437, -10.482], [6.084, 7.16, -10.448], [0.053, 1.733, -10.42], [3.087, 7.125, -10.424], [3.103, 1.783, -10.391], [1.592, 9.762, -10.397], [4.61, 9.733, -10.382], [4.597, 4.461, -10.357], [1.495, 6.23, -9.852], [6.136, 3.525, -9.799], [4.642, 0.887, -9.766], [3.047, 3.575, -9.772], [0.027, 8.908, -9.767], [1.584, 0.879, -9.744], [4.603, 6.231, -9.736], [3.092, 8.868, -9.71], [1.521, 6.222, -7.91], [6.149, 3.544, -7.888], [3.062, 3.56, -7.871], [0.011, 8.886, -7.867], [4.624, 0.886, -7.859], [1.552, 0.887, -7.856], [4.613, 6.225, -7.856], [3.084, 8.877, -7.842], [3.061, 5.339, -7.264], [4.607, 2.669, -7.26], [6.151, 5.322, -7.266], [1.532, 2.666, -7.25], [1.538, 7.987, -7.25], [0.01, 10.661, -7.245], [3.087, 10.658, -7.238], [4.628, 7.998, -7.236], [6.155, 5.327, -5.358], [1.539, 7.989, -5.35], [0.004, 0.001, -5.346], [1.537, 2.667, -5.351], [3.071, 5.333, -5.358], [4.621, 7.994, -5.344], [3.082, 10.659, -5.344], [4.614, 2.668, -5.355], [4.615, 6.215, -4.726], [6.157, 8.882, -4.718], [4.618, 0.891, -4.72], [6.152, 3.553, -4.724], [1.535, 6.216, -4.721], [3.078, 8.88, -4.72], [1.542, 0.89, -4.72], [3.075, 3.555, -4.725], [4.615, 6.217, -2.831], [6.153, 8.882, -2.831], [4.615, 0.888, -2.831], [6.153, 3.553, -2.831], [1.538, 6.217, -2.831], [3.077, 8.882, -2.831], [1.538, 0.888, -2.831], [3.077, 3.553, -2.831], [3.077, 7.105, -2.204], [4.615, 9.77, -2.204], [3.077, 1.776, -2.204], [4.615, 4.441, -2.204], [6.153, 7.105, -2.204], [1.538, 9.77, -2.204], [6.153, 1.776, -2.204], [1.538, 4.441, -2.204], [3.077, 7.105, -0.317], [4.615, 9.77, -0.317], [3.077, 1.776, -0.317], [4.615, 4.441, -0.317], [6.153, 7.105, -0.317], [1.538, 9.77, -0.317], [6.153, 1.776, -0.317], [1.538, 4.441, -0.317], [6.153, 5.329, 0.307], [1.538, 7.993, 0.307], [0.0, 0.0, 0.307], [1.538, 2.664, 0.307], [3.077, 5.329, 0.307], [4.615, 7.993, 0.307], [3.077, 10.658, 0.307], [4.615, 2.664, 0.307], [6.153, 5.329, 2.2], [1.538, 7.993, 2.2], [0.0, 0.0, 2.2], [1.538, 2.664, 2.2], [3.077, 5.329, 2.2], [4.615, 7.993, 2.2], [3.077, 10.658, 2.2], [4.615, 2.664, 2.2], [3.077, 7.105, 2.831], [4.615, 9.77, 2.831], [3.077, 1.776, 2.831], [4.615, 4.441, 2.831], [6.153, 7.105, 2.831], [1.538, 9.77, 2.831], [6.153, 1.776, 2.831], [1.538, 4.441, 2.831], [3.08, 7.096, 4.717], [4.616, 9.778, 4.714], [3.083, 1.771, 4.718], [4.609, 4.437, 4.71], [6.148, 7.104, 4.711], [1.548, 9.773, 4.701], [6.161, 1.773, 4.732], [1.521, 4.437, 4.718], [4.62, 6.201, 5.363], [6.163, 8.892, 5.312], [4.622, 0.896, 5.384], [6.129, 3.552, 5.37], [1.529, 6.216, 5.35], [3.077, 8.877, 5.332], [1.557, 0.876, 5.366], [3.069, 3.551, 5.326], [0.026, 8.902, 7.172], [3.041, 3.548, 7.192], [3.092, 8.86, 7.206], [1.523, 6.224, 7.23], [1.574, 0.874, 7.265], [4.635, 6.195, 7.262], [6.105, 3.548, 7.271], [4.631, 0.906, 7.288], [4.646, 7.981, 7.756], [1.498, 2.653, 7.804], [3.059, 5.332, 7.834], [1.549, 8.003, 7.849], [0.04, 0.019, 7.878], [3.123, 10.615, 7.899], [0.016, 5.325, 7.939], [4.544, 2.69, 7.959], [4.97, 8.253, 9.561], [2.81, 5.044, 9.651], [1.537, 2.907, 9.664], [3.519, 10.184, 9.703], [1.146, 8.043, 9.7], [6.109, 10.498, 9.785], [3.954, 2.814, 9.836], [0.298, 5.017, 9.839], [4.464, 4.828, 11.281], [1.886, 9.601, 11.324], [1.838, 6.402, 11.331], [4.29, 0.985, 11.376], [0.941, 1.479, 11.399], [4.139, 7.919, 11.671], [5.513, 2.918, 12.351], [5.787, 6.471, 12.412], [5.618, 9.74, 12.425], [2.679, 4.654, 13.13], [2.653, 1.021, 13.179], [2.531, 8.114, 13.368], [1.23, 2.865, 14.0], [4.987, 1.03, 14.085], [5.001, 4.588, 14.096], [1.171, 9.944, 14.142], [1.178, 6.311, 14.199], [4.985, 8.122, 14.274], [3.526, 6.314, 15.146], [3.519, 9.924, 15.129], [3.521, 2.813, 15.043], [0.454, 4.532, 15.941], [0.465, 8.119, 16.016], [0.436, 1.026, 15.92], [4.242, 4.543, 16.881], [4.223, 8.112, 16.936], [4.239, 1.025, 16.869], [1.888, 6.309, 16.948], [1.886, 9.926, 16.93], [1.892, 2.767, 16.866], [5.682, 6.328, 17.883], [5.679, 9.9, 17.874], [5.695, 2.782, 17.853], [2.611, 4.552, 18.703], [2.598, 8.113, 18.724], [2.613, 1.012, 18.698], [4.975, 4.571, 19.637], [4.967, 8.106, 19.666], [4.969, 0.998, 19.638], [1.168, 6.335, 19.699], [1.162, 9.89, 19.682], [1.165, 2.78, 19.653], [3.504, 6.345, 20.654], [3.525, 9.873, 20.633], [3.524, 2.784, 20.595], [0.458, 4.567, 21.46], [0.433, 8.114, 21.479], [0.446, 1.005, 21.46]]}, "structure_relaxed_in_r2scan": {"lattice_angstrom": [[6.153, 0.0, 0.0], [0.0, 10.658, 0.0], [2.73, -5.374, 37.742]], "species": ["Pd", "Pd", "Pd", "Pd", "Pd", "Pd", "Si", "Si", "Si", "Si", "Si", "Si", "Pd", "Pd", "Pd", "Pd", "Pd", "Pd", "Pd", "Pd", "Si", "Si", "Si", "Si", "Si", "Si", "Si", "Si", "C", "C", "C", "C", "C", "C", "C", "C", "Si", "Si", "Si", "Si", "Si", "Si", "Si", "Si", "C", "C", "C", "C", "C", "C", "C", "C", "Si", "Si", "Si", "Si", "Si", "Si", "Si", "Si", "C", "C", "C", "C", "C", "C", "C", "C", "Si", "Si", "Si", "Si", "Si", "Si", "Si", "Si", "C", "C", "C", "C", "C", "C", "C", "C", "Si", "Si", "Si", "Si", "Si", "Si", "Si", "Si", "C", "C", "C", "C", "C", "C", "C", "C", "Si", "Si", "Si", "Si", "Si", "Si", "Si", "Si", "C", "C", "C", "C", "C", "C", "C", "C", "Si", "Si", "Si", "Si", "Si", "Si", "Si", "Si", "C", "C", "C", "C", "C", "C", "C", "C", "Si", "Si", "Si", "Si", "Si", "Si", "Si", "Si", "C", "C", "C", "C", "C", "C", "C", "C", "Si", "Si", "Si", "Si", "Si", "Si", "Si", "Si", "Pd", "Pd", "Pd", "Pd", "Pd", "Pd", "Si", "Si", "Si", "Si", "Si", "Si", "Pd", "Pd", "Pd", "Pd", "Pd", "Pd", "Si", "Si", "Si", "Si", "Si", "Si", "Pd", "Pd", "Pd", "Pd", "Pd", "Pd", "Si", "Si", "Si", "Si", "Si", "Si", "Pd", "Pd", "Pd", "Pd", "Pd", "Pd", "Si", "Si", "Si", "Si", "Si", "Si"], "cartesian_positions_angstrom": [[1.517, 9.911, -15.445], [1.535, 6.376, -15.418], [5.299, 4.64, -15.366], [1.567, 2.749, -15.311], [5.334, 8.128, -15.386], [5.241, 1.036, -15.286], [2.937, 4.625, -14.406], [3.046, 8.144, -14.456], [2.916, 0.863, -14.213], [6.141, 9.719, -13.501], [5.403, 2.82, -13.481], [6.199, 6.518, -13.485], [1.061, 4.334, -12.864], [0.839, 1.356, -12.739], [2.164, 9.578, -12.728], [4.572, 4.966, -12.702], [3.136, 2.663, -12.623], [2.339, 6.712, -12.7], [4.736, 8.07, -12.536], [4.511, 0.366, -12.421], [1.477, 4.45, -10.478], [6.062, 7.174, -10.437], [0.049, 1.731, -10.432], [3.09, 7.127, -10.44], [3.091, 1.78, -10.377], [1.582, 9.765, -10.4], [4.593, 9.722, -10.38], [4.592, 4.455, -10.382], [1.482, 6.242, -9.857], [6.126, 3.519, -9.796], [4.634, 0.882, -9.762], [3.035, 3.58, -9.782], [0.019, 8.917, -9.752], [1.576, 0.875, -9.733], [4.594, 6.221, -9.738], [3.08, 8.859, -9.701], [1.513, 6.224, -7.914], [6.14, 3.535, -7.895], [3.052, 3.559, -7.879], [0.009, 8.891, -7.865], [4.618, 0.882, -7.863], [1.549, 0.882, -7.856], [4.606, 6.219, -7.862], [3.08, 8.87, -7.84], [3.054, 5.337, -7.264], [4.596, 2.664, -7.257], [6.146, 5.316, -7.265], [1.527, 2.662, -7.246], [1.533, 7.984, -7.242], [0.003, 10.661, -7.235], [3.084, 10.65, -7.23], [4.626, 7.992, -7.231], [6.151, 5.324, -5.362], [1.534, 7.987, -5.35], [0.0, 0.0, -5.344], [1.533, 2.665, -5.354], [3.065, 5.332, -5.36], [4.618, 7.992, -5.345], [3.078, 10.656, -5.343], [4.608, 2.666, -5.356], [4.612, 6.213, -4.724], [6.154, 8.882, -4.714], [4.614, 0.891, -4.716], [6.148, 3.552, -4.722], [1.531, 6.215, -4.718], [3.075, 8.878, -4.716], [1.539, 0.89, -4.716], [3.072, 3.556, -4.723], [4.615, 6.217, -2.831], [6.153, 8.882, -2.831], [4.615, 0.888, -2.831], [6.153, 3.553, -2.831], [1.538, 6.217, -2.831], [3.077, 8.882, -2.831], [1.538, 0.888, -2.831], [3.077, 3.553, -2.831], [3.077, 7.105, -2.204], [4.615, 9.77, -2.204], [3.077, 1.776, -2.204], [4.615, 4.441, -2.204], [6.153, 7.105, -2.204], [1.538, 9.77, -2.204], [6.153, 1.776, -2.204], [1.538, 4.441, -2.204], [3.077, 7.105, -0.317], [4.615, 9.77, -0.317], [3.077, 1.776, -0.317], [4.615, 4.441, -0.317], [6.153, 7.105, -0.317], [1.538, 9.77, -0.317], [6.153, 1.776, -0.317], [1.538, 4.441, -0.317], [6.153, 5.329, 0.307], [1.538, 7.993, 0.307], [0.0, 0.0, 0.307], [1.538, 2.664, 0.307], [3.077, 5.329, 0.307], [4.615, 7.993, 0.307], [3.077, 10.658, 0.307], [4.615, 2.664, 0.307], [6.153, 5.329, 2.2], [1.538, 7.993, 2.2], [0.0, 0.0, 2.2], [1.538, 2.664, 2.2], [3.077, 5.329, 2.2], [4.615, 7.993, 2.2], [3.077, 10.658, 2.2], [4.615, 2.664, 2.2], [3.077, 7.105, 2.831], [4.615, 9.77, 2.831], [3.077, 1.776, 2.831], [4.615, 4.441, 2.831], [6.153, 7.105, 2.831], [1.538, 9.77, 2.831], [6.153, 1.776, 2.831], [1.538, 4.441, 2.831], [3.077, 7.103, 4.722], [4.61, 9.784, 4.72], [3.079, 1.775, 4.724], [4.608, 4.446, 4.707], [6.145, 7.109, 4.717], [1.543, 9.782, 4.705], [6.158, 1.778, 4.737], [1.52, 4.444, 4.721], [4.617, 6.206, 5.359], [6.158, 8.9, 5.317], [4.62, 0.899, 5.383], [6.125, 3.56, 5.361], [1.527, 6.221, 5.35], [3.068, 8.885, 5.33], [1.552, 0.883, 5.37], [3.07, 3.559, 5.32], [0.01, 8.91, 7.182], [3.045, 3.56, 7.184], [3.076, 8.875, 7.209], [1.517, 6.232, 7.236], [1.565, 0.884, 7.28], [4.627, 6.212, 7.261], [6.099, 3.56, 7.263], [4.626, 0.909, 7.296], [4.62, 7.992, 7.749], [1.5, 2.675, 7.776], [3.058, 5.34, 7.838], [1.533, 8.007, 7.851], [0.03, 0.027, 7.906], [3.116, 10.627, 7.913], [0.008, 5.332, 7.935], [4.541, 2.694, 7.951], [4.926, 8.264, 9.562], [2.856, 5.078, 9.671], [1.556, 2.947, 9.617], [3.511, 10.187, 9.73], [1.092, 8.036, 9.692], [6.153, 10.54, 9.835], [3.968, 2.787, 9.832], [0.284, 5.061, 9.846], [4.496, 4.757, 11.306], [1.831, 9.571, 11.315], [1.808, 6.417, 11.308], [4.395, 0.965, 11.359], [1.138, 1.563, 11.383], [4.135, 7.852, 11.678], [5.597, 2.856, 12.344], [5.78, 6.427, 12.416], [5.593, 9.661, 12.405], [2.684, 4.592, 13.12], [2.687, 0.94, 13.177], [2.49, 8.074, 13.324], [1.274, 2.795, 14.018], [4.987, 0.995, 14.09], [5.001, 4.515, 14.091], [1.178, 9.913, 14.141], [1.2, 6.25, 14.179], [4.968, 8.086, 14.282], [3.55, 6.276, 15.16], [3.536, 9.889, 15.144], [3.564, 2.762, 15.09], [0.468, 4.516, 15.93], [0.48, 8.083, 16.003], [0.469, 0.994, 15.913], [4.253, 4.529, 16.87], [4.242, 8.085, 16.931], [4.259, 0.973, 16.856], [1.902, 6.287, 16.948], [1.898, 9.883, 16.928], [1.907, 2.751, 16.855], [5.7, 6.304, 17.874], [5.698, 9.86, 17.875], [5.698, 2.759, 17.841], [2.614, 4.533, 18.664], [2.616, 8.088, 18.7], [2.609, 0.986, 18.644], [4.969, 4.557, 19.622], [4.974, 8.08, 19.661], [4.968, 0.979, 19.614], [1.187, 6.317, 19.692], [1.181, 9.854, 19.68], [1.172, 2.759, 19.641], [3.522, 6.327, 20.65], [3.547, 9.845, 20.612], [3.537, 2.764, 20.542], [0.472, 4.554, 21.416], [0.448, 8.09, 21.478], [0.462, 0.994, 21.403]]}}], "run_times": ["structure search with the learned potential PET-MAD, 2 runs (108 to 204 atoms): 676 to 2,071 s each on 16 vCPUs (AMD EPYC).", "r²SCAN relaxation in our DFT code, 2 runs (108 to 204 atoms): 217 to 265 s each on 16 vCPUs (AMD EPYC, Intel Xeon).", "r²SCAN single point in our DFT code (108 atoms): 176 s on 16 vCPUs (AMD EPYC).", "r²SCAN single point in our DFT code (204 atoms): 715 s on 16 vCPUs (Intel Xeon)."]}